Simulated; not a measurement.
{"formula": "Sc2PtCuGa4", "space_group": "Amm2", "property": "surface energy and work function", "of": {"face": "(0 0 1)", "terminations": ["Cu, with 2 Ga at 0.73 Å beneath it as cut", "Pt, with 2 Ga at 0.72 Å beneath it as cut"]}, "method": {"name": "r²SCAN on a slab", "program": "dft", "known_error": "In our r²SCAN tests, work functions were 0.2 eV too low on average and up to 0.7 (37 faces of 16 crystals), and five elements' mean surface energies within 21% of measurement; compounds' are untested."}, "notes": ["The surface stress is rough: in our test on one face of a metal, it went from 0.8 to 1.9 N/m with the mesh and the thickness.", "The slab's two sides differ, so its energy and stress are their means, and any pair of numbers is in the order of the terminations.", "The slab is bare and stoichiometric. A learned potential (PET-OMat) chose its cut and starting positions, from which r²SCAN relaxed it, with its middle held. A reconstruction may have been missed, and no other thickness was tried.", "The values leave out spin–orbit coupling."], "values": {"mean_surface_energy_J_per_m2": 1.31, "work_function_eV": [4.47, 4.54], "mean_tensile_surface_stress_averaged_over_directions_N_per_m": 1.7, "outer_atoms_move_out_from_slab_middle_A": [{"Cu": -0.26}, {"Pt": -0.29}]}, "structure": {"cell": {"a": 6.433, "b": 4.174, "c": 9.735}, "sites": [["Sc", "2a", 0, 0, 0], ["Sc", "2b", 0.5, 0, 0.1639], ["Pt", "2a", 0, 0, 0.2863], ["Cu", "2b", 0.5, 0, 0.8799], ["Ga", "4c", 0.2068, 0, 0.712], ["Ga", "4c", 0.3045, 0, 0.4547]], "relaxed_in": "r²SCAN", "starting_structure": "a calculated one from the Open Quantum Materials Database", "slab": {"atoms": 24, "thickness_A": 14.6, "surface_cell": {"a": 4.17, "b": 6.43, "gamma": 90.0}}}, "ground_state": {"method": "r²SCAN", "program": "dft", "energy_above_hull_meV_per_atom": 10, "magnetic_order": "none"}, "notes_on_the_results": {"notes": ["The cut breaks 14.9 Sc–Ga (3.10 Å), 7.4 Cu–Ga (2.50 Å), 7.4 Pt–Ga (2.55 Å), 7.4 Sc–Cu (2.96 Å) and 7.4 Sc–Pt (2.95 Å) bonds per nm², for the two new faces together.", "Another cut of this face gives 1.35 J/m², as the mean of its two sides."]}, "run_times": {"this_property": ["The learned potential PET-OMat, first guess at the structure, which DFT may not use (8 atoms): 7 s on 4 vCPUs (Intel Xeon).", "The learned potential PET-OMat, screening and relaxations of candidate slabs, 3 runs (at most 112 atoms): from 38 s (1 face) to 4.8 min (13 faces) on 16 vCPUs, summing to 6.2 min.", "r²SCAN relaxation in a fixed cell, 6 runs (cell with vacuum): from 30 s (24 atoms, 54 k-points, 5 steps) to 3.4 min (48 atoms, 25 k-points, 5 steps) on 16 vCPUs (Intel Xeon), summing to 8.0 min.", "r²SCAN single point, 11 runs: from 20 s (8 atoms, 1,638 k-points) to 3.5 min (48 atoms, 49 k-points, cell with vacuum) on 16 vCPUs, summing to 14 min.", "Together these used 7.6 vCPU-hours.", "These runs were for 6 cuts of its faces together."]}}